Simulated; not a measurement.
{"formula": "BaMg6Al3", "space_group": "P2_1/c", "property": "electric field gradients and quadrupole couplings", "method": {"name": "r²SCAN", "program": "dft", "known_error": "In our tests on 74 crystals, 83 quadrupole couplings of various elements lay typically 10% from the measured ones, and within 25% four times in five, though small ones can be far off."}, "notes": ["The gradients are for atoms at rest. Vzz is the tensor's principal value of largest size. A coupling is the size of eQVzz/h, for the isotope's tabulated quadrupole moment Q (Stone, IAEA, INDC(NDS)-0833, 2021). A site's number counts its element's sites in the structure's order."], "caution": "Some of these results are doubtful; see the notes after them.", "structure": {"cell": {"a": 7.702, "b": 7.428, "c": 10.082, "beta": 123.49}, "sites": [["Ba", "2a", 0, 0, 0], ["Mg", "4e", 0.1271, 0.0579, 0.6772], ["Mg", "4e", 0.2964, 0.1377, 0.4545], ["Mg", "4e", 0.4672, 0.7034, 0.2072], ["Al", "2b", 0.5, 0, 0], ["Al", "4e", 0.2367, 0.7294, 0.8535]], "relaxed_in": "r²SCAN", "starting_structure": "a calculated one from the Alexandria database"}, "values": {"sites": {"Ba": {"Vzz_1e21_V_per_m2": 1.84, "asymmetry": 0.24, "isotope": "137Ba", "quadrupole_coupling_size_MHz": 10.5, "highest_NQR_line_MHz": 5.3}, "Mg1": {"Vzz_1e21_V_per_m2": 0.33, "asymmetry": 0.66, "isotope": "25Mg", "quadrupole_coupling_size_MHz": 1.57, "highest_NQR_line_MHz": 0.439}, "Mg2": {"Vzz_1e21_V_per_m2": 0.67, "asymmetry": 0.64, "isotope": "25Mg", "quadrupole_coupling_size_MHz": 3.25, "highest_NQR_line_MHz": 0.911}, "Mg3": {"Vzz_1e21_V_per_m2": 1.02, "asymmetry": 0.57, "isotope": "25Mg", "quadrupole_coupling_size_MHz": 4.92, "highest_NQR_line_MHz": 1.4}, "Al1": {"Vzz_1e21_V_per_m2": -1.75, "asymmetry": 0.57, "Vzz_axis": "at 19° to its shortest bond (to Al)", "isotope": "27Al", "quadrupole_coupling_size_MHz": 6.19, "highest_NQR_line_MHz": 1.76}, "Al2": {"Vzz_1e21_V_per_m2": -0.7, "asymmetry": 0.73, "Vzz_axis": "at 33° to its shortest bond (to Al)", "isotope": "27Al", "quadrupole_coupling_size_MHz": 2.49, "highest_NQR_line_MHz": 0.689}}}, "ground_state": {"method": "r²SCAN", "program": "dft", "energy_above_hull_meV_per_atom": 71, "magnetic_order": "none"}, "notes_on_the_results": {"notes": ["At Al2, a coarser mesh of k-points changes the gradient by 5%.", "By Löwdin's projections, Al1's p orbital along the axis of Vzz holds 0.88 electrons, and the two across it 1.08 each on average; Al2's p orbital along the axis of Vzz holds 1.05 electrons, and the two across it 1.06 each on average. These counts move charge from anions to cations, so they compare only between sites with like neighbours, and to about 0.03 electron. In our tests such counts followed large changes of a gradient, but not always those of about 10%.", "At Ba, Mg1, Mg2 and Mg3, a coarser mesh of k-points may change the gradient by up to a quarter, or by 0.04 × 10²¹ V/m² where it is small."]}, "run_times": {"this_property": ["r²SCAN single point with electric field gradients, 2 runs (20 atoms): 9 s (200 k-points) and 25 s (420 k-points) on 16 vCPUs (AMD EPYC).", "r²SCAN single point (20 atoms, 200 k-points): 27 s on 16 vCPUs (AMD EPYC).", "Together these used 16 vCPU-minutes."]}}